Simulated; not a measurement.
{"formula": "Ti3SnC", "space_group": "Cmcm", "property": "surface energy and work function", "of": {"face": "(0 1 0)", "termination": "Sn, with 2 Ti at 1.57 Å beneath it as cut"}, "method": {"name": "r²SCAN on a slab", "program": "dft", "known_error": "In our r²SCAN tests, work functions were 0.2 eV too low on average and up to 0.7 (37 faces of 16 crystals), and five elements' mean surface energies within 21% of measurement; compounds' are untested."}, "notes": ["The surface stress is rough: in our test on one face of a metal, it went from 0.8 to 1.9 N/m with the mesh and the thickness.", "The cut isn't flat, but goes round some atoms.", "The cut breaks 29.6 Ti–Sn (2.86 to 2.92 Å) and 14.8 Ti–Ti (3.47 Å) bonds per nm², for the two new faces together.", "The slab is bare and stoichiometric. A learned potential (PET-OMat) chose its cut and starting positions, from which r²SCAN relaxed it. A reconstruction may have been missed, and no other thickness was tried.", "The values leave out spin–orbit coupling."], "values": {"surface_energy_J_per_m2": 1.73, "work_function_eV": 4.71, "tensile_surface_stress_averaged_over_directions_N_per_m": 2.3, "outer_atoms_move_out_from_slab_middle_A": {"Sn": -0.08}}, "structure": {"cell": {"a": 3.175, "b": 11.408, "c": 8.516}, "sites": [["Ti", "4c", 0, 0.0304, 0.25], ["Ti", "8f", 0, 0.3823, 0.0391], ["Sn", "4c", 0, 0.7448, 0.25], ["C", "4a", 0, 0, 0]], "relaxed_in": "r²SCAN", "starting_structure": "a calculated one from the Alexandria database", "slab": {"atoms": 30, "thickness_A": 17.1, "surface_cell": {"a": 3.18, "b": 8.52, "gamma": 90.0}}}, "ground_state": {"method": "r²SCAN", "program": "dft", "energy_above_hull_meV_per_atom": 0, "magnetic_order": "none"}, "notes_on_the_results": {"notes": ["Another cut of this face gives 1.81 J/m²."]}, "run_times": {"this_property": ["The learned potential PET-OMat, first guess at the structure, which DFT may not use (10 atoms): 8 s on 4 vCPUs (Intel Xeon).", "The learned potential PET-OMat, screening and relaxations of candidate slabs, 3 runs (at most 112 atoms): from 29 s (1 face) to 4.0 min (14 faces) on 16 vCPUs, summing to 5.3 min.", "r²SCAN relaxation in a fixed cell, 5 runs (cell with vacuum): from 23 s (30 atoms, 60 k-points, 4 steps) to 92 s (30 atoms, 48 k-points, 6 steps) on 16 vCPUs, summing to 4.5 min.", "r²SCAN single point, 8 runs: from 21 s (10 atoms, 1,440 k-points) to 89 s (30 atoms, 108 k-points, cell with vacuum) on 16 vCPUs (AMD EPYC), summing to 6.2 min.", "Together these used 4.3 vCPU-hours.", "These runs were for 5 cuts of its faces together."]}}